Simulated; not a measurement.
{"formula": "In4Te3Se", "space_group": "P2/c", "property": "orbital make-up of the electronic states", "method": {"name": "r²SCAN+rVV10, with Löwdin's projections of the states", "program": "our DFT code", "known_error": "In our tests on 61 crystals, our DFT code and VASP agreed within 0.05 eV on a centre and 1 point on a share nine times in ten, but another choice of orbitals often changes a share by 10 to 60% of itself, and typically moves a centre by 0.1 eV, or by 0.3 for an early metal's d and 0.7 for a metal's p."}, "notes": ["Our DFT code projects the states on free atoms' orbitals, made orthogonal by Löwdin's method, and our own script averages over energy, so counts and shares are approximate.", "A shell's centre is the mean energy of the middle 80% of its filled states, over all its element's atoms, and its marks are the means around their 10% and 90% points. Its count includes its share of the bonds, so a formally empty shell has one too.", "Energies are from the Fermi level, and states are counted down to −17 eV. A shell may have gaps between its marks, so its centre is a mean and needn't be a level. Weight in a distant band can pull a mark far out, and the centre too.", "Densities of states are of both spins, and are converged to about 5%, except beside narrow peaks and in dips. Those at the Fermi level are averaged over about 0.1 eV, so beside a steep edge they take in its tail.", "The rest of the states lies in shells that aren't named, such as most elements' outer s, or in no orbital, as between the atoms.", "These states are calculated without spin–orbit coupling, which would split In 5p, Se 4p and Te 5p."], "structure": {"cell": {"a": 7.467, "b": 8.645, "c": 7.48, "beta": 109.75}, "sites": [["In", "4g", 0.2539, 0.1325, 0.0078], ["In", "4g", 0.2627, 0.3811, 0.497], ["Te", "2e", 0, 0.1256, 0.25], ["Te", "2e", 0, 0.6235, 0.25], ["Te", "2f", 0.5, 0.8735, 0.25], ["Se", "2f", 0.5, 0.3775, 0.25]], "relaxed_in": "r²SCAN+rVV10", "starting_structure": "a calculated one from the Alexandria database"}, "values": {"filled_shells": {"In 5s": {"electrons_per_atom": 1.4, "centre_eV": -4.8, "lower_mark_eV": -8.4, "upper_mark_eV": -0.6}, "In 5p": {"electrons_per_atom": 1.5, "centre_eV": null, "lower_mark_eV": null, "upper_mark_eV": -1.3}, "Te 5s": {"electrons_per_atom": 1.7, "centre_eV": -11.73, "lower_mark_eV": -12.7, "upper_mark_eV": -7.8}, "Te 5p": {"electrons_per_atom": 4.2, "centre_eV": -3.41, "lower_mark_eV": -6.3, "upper_mark_eV": -1.5}, "Se 4p": {"electrons_per_atom": 4.5, "centre_eV": -3.6, "lower_mark_eV": -6.3, "upper_mark_eV": -1.7}}, "states_at_the_fermi_level_per_eV_per_atom": 0.46, "mean_states_per_eV_per_atom_in_ranges_from_the_fermi_level": {"−1.5 to 0 eV": 0.26, "−0.3 to 0 eV": 0.4, "0 to 0.3 eV": 0.5, "0 to 1.5 eV": 0.33}, "shares_at_the_fermi_level_percent": {"In 5s": 37, "Te 5p": 30, "In 5p": 18, "Se 4p": 10, "Te 5s": 2, "the rest": 3}, "states_at_the_fermi_level_per_eV_per_atom_of_its_element": {"In 5s": 0.34, "In 5p": 0.17, "Te 5s": 0.02, "Te 5p": 0.36, "Se 4p": 0.38}}, "ground_state": {"method": "r²SCAN+rVV10", "program": "our DFT code", "energy_above_hull_meV_per_atom": 68, "magnetic_order": "none"}, "notes_on_the_results": {"notes": ["Part of In 5p lies far down, among the s bands, which pull its lower mark down to −12.5 eV, and can pull its centre too, which comes out at −5.16 eV, so neither is given as a value.", "Within 1.5 eV of the Fermi level the density of states, per eV and atom and averaged over about 0.1 eV, is highest (0.52) at +0.10 eV. It stays above half of that from −0.58 to +1.13 eV. Within 1.5 eV of the Fermi level it is lowest (0.017) at the upper end of that range."]}, "run_times": {"this_property": ["Our DFT code, r²SCAN+rVV10 single point with density of states (16 atoms, 100 k-points, 800-point k-mesh for the density of states): 95 s on 16 vCPUs (AMD EPYC)."]}}